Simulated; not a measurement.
{"formula": "C17H17ClN2O", "space_group": "P-1", "property": "band gap", "method": {"name": "HSE06, without phonons or spin–orbit coupling, but for the values that name the coupling", "program": "dft", "known_error": ""}, "notes": ["Coordinates of k are in the reciprocal axes of the conventional cell."], "structure": {"cell": {"a": 6.835, "b": 9.739, "c": 10.838, "alpha": 88.02, "beta": 85.48, "gamma": 86.29}, "sites": [["C", "2i", -0.0112, 0.3078, 0.154], ["C", "2i", -0.014, 0.4436, 0.1896], ["C", "2i", 0.0207, 0.2318, 0.9462], ["C", "2i", 0.0384, 0.8675, 0.3792], ["C", "2i", 0.0428, 0.1508, 0.7314], ["C", "2i", 0.0727, 0.805, 0.1641], ["C", "2i", 0.0847, 0.2043, 0.2227], ["C", "2i", 0.076, 0.475, 0.2947], ["C", "2i", 0.1765, 0.2371, 0.3266], ["C", "2i", 0.173, 0.373, 0.3646], ["C", "2i", 0.2406, 0.8385, 0.3835], ["C", "2i", 0.2771, 0.7786, 0.1695], ["C", "2i", 0.2772, 0.4104, 0.474], ["C", "2i", 0.3169, 0.7466, 0.9454], ["C", "2i", 0.352, 0.891, 0.8915], ["C", "2i", 0.3612, 0.7955, 0.2821], ["C", "2i", 0.4307, 0.6378, 0.8663], ["H", "2i", 0.0505, 0.0988, 0.5395], ["H", "2i", 0.0871, 0.4761, 0.8648], ["H", "2i", 0.0892, 0.0987, 0.1936], ["H", "2i", 0.0719, 0.5809, 0.3229], ["H", "2i", 0.1994, 0.1319, 0.7387], ["H", "2i", 0.2287, 0.5137, 0.5042], ["H", "2i", 0.2545, 0.156, 0.3779], ["H", "2i", 0.252, 0.3382, 0.5521], ["H", "2i", 0.2775, 0.9702, 0.9502], ["H", "2i", 0.2976, 0.9026, 0.7994], ["H", "2i", 0.3974, 0.6498, 0.7697], ["H", "2i", 0.3988, 0.5347, 0.9011], ["H", "2i", 0.4359, 0.4078, 0.4509], ["H", "2i", 0.4127, 0.3495, 0.1286], ["H", "2i", 0.5097, 0.9058, 0.8835], ["H", "2i", 0.517, 0.7717, 0.2888], ["H", "2i", 0.4651, 0.27, 0.9302], ["O", "2i", 0.2019, 0.2325, 0.9471], ["N", "2i", 0.1017, 0.7252, 0.9552], ["N", "2i", 0.3861, 0.729, 0.0692], ["Cl", "2i", 0.3423, 0.8574, 0.5236]], "relaxed_in": "r²SCAN+rVV10", "starting_structure": "a measured one from the Crystallography Open Database"}, "values": {"band_gap_eV": 3.66, "gap_type": "indirect", "valence_top_at": "zone-boundary point k = (0.5, 0.5, 0)", "conduction_bottom_at": "Γ", "least_direct_gap_eV": 3.72, "least_direct_gap_at": "zone-boundary point k = (0.5, 0.5, 0)", "band_gap_with_spin_orbit_eV": 3.66}, "ground_state": {"method": "r²SCAN+rVV10", "program": "dft", "energy_above_hull_meV_per_atom": 184, "band_gap_eV": 2.9, "magnetic_order": "none"}, "notes_on_the_results": {"notes": ["Spin–orbit coupling doesn't change the gap in r²SCAN on this structure, and so is taken not to change HSE06's.", "The remaining notes are on the crystal's structure and ground state.", "Its volume ends 7% smaller than in the measured structure from which it began. The calculation leaves out thermal and zero-point expansion."]}, "run_times": {"this_property": ["HSE06 single point with band energies (76 atoms, 12 k-points, bands at 4 k-points): 47 s on 32 vCPUs (Intel Xeon).", "r²SCAN single point, 2 runs (76 atoms): 16 s (18 k-points) and 27 s (60 k-points) on 16 vCPUs (Intel Xeon).", "r²SCAN single point with band energies, 2 runs (76 atoms, 18 k-points): 18 s (bands at 14 k-points) and 32 s (bands at 63 k-points) on 16 vCPUs (Intel Xeon).", "r²SCAN+SOC single point with band energies (76 atoms, 18 k-points, with a search for the band edges over many further k-points): 60 s on 16 vCPUs (Intel Xeon).", "Together these used 66 vCPU-minutes.", "Of these, the runs added for a study of the band edges with spin–orbit coupling (methods run: r²SCAN, r²SCAN+SOC) used 41 vCPU-minutes.", "A calculation may also rest on runs that weren't added for it."]}}